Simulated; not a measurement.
{"formula": "TaV2MoO6", "space_group": "R3", "property": "a calculation that gave no result", "of": {"calculation": "magnetocrystalline anisotropy", "settings": {"functional": "r2SCAN", "self-consistent": false}}, "method": {"name": "magnetocrystalline anisotropy, for the crystal as relaxed in r²SCAN+U (U = 1 eV on V and 2.7 eV on Mo)", "program": "dft"}, "notes": ["The remaining notes are on the crystal's structure and ground state.", "The gap in r²SCAN+U may be too narrow, but a U on Mo or W can also open a gap in a crystal that is really a metal.", "r²SCAN+U can choose the wrong magnetic order, or give one to a crystal that really has none."], "caution": "The crystal's structure or ground state is in some doubt; see the notes after the results.", "structure": {"cell": {"a": 5.182, "c": 14.574}, "sites": [["Ta", "3a", 0, 0, 0], ["V", "3a", 0, 0, 0.1906], ["V", "3a", 0, 0, 0.6913], ["Mo", "3a", 0, 0, 0.5022], ["O", "9b", 0.0084, 0.7016, 0.0916], ["O", "9b", 0.0193, 0.3326, 0.5979]], "relaxed_in": "r²SCAN+U (U = 1 eV on V and 2.7 eV on Mo)", "starting_structure": "a calculated one from the Alexandria database"}, "ground_state": {"method": "r²SCAN+U", "program": "dft", "energy_above_hull_meV_per_atom": 69, "magnetic_order": "antiferromagnetic", "kind_of_order_is_decided_in_this_method": false}, "notes_on_the_results": {"notes": ["The anisotropy is not settled, since the spins' response to spin–orbit coupling comes out unstable. An unstable response may be the method's fault, or the calculated collinear order may be no minimum.", "The remaining notes are on the crystal's structure and ground state.", "The lowest calculated mixture of competing phases rests on the fitted energy of Mo, with which that metal's compounds are usually off by 0.1 eV for each of its atoms, and seldom by over 0.3. Alloys and other metal-rich compounds of Mo are left out in r²SCAN+U, and one of them might lower the mixture.", "The magnetic order is undecided, since the runs disagree on how the lowest states rank."]}, "run_times": {"this_calculation": ["r²SCAN single point with force-theorem magnetic anisotropy, stopped by an error, 3 runs (20 atoms, 49 k-points, spin-polarised): 29 to 50 s each on 16 vCPUs (AMD EPYC), summing to 1.9 min."]}}